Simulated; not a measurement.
{"formula": "SnO2", "space_group": "P4_2/mnm", "property": "a dopant's or impurity's charge states, levels and formation energy", "of": {"defect": "Hf on Sn's site"}, "series": ["Guests on Sn's site in SnO2 (P4_2/mnm)", "Hf on Sn's site in different crystals"], "results": {"r²SCAN": {"method": {"name": "r²SCAN supercell at one k-point, searched from several starting structures in PBEsol, corrected for its size, and set against HSE06's band edges, with the energies of the states that are stable or nearly so from a larger supercell of 144 atoms", "program": "VASP 6.6.1 for the supercells and the alignment of the band edges, and our DFT code for the host's permittivities, gap in HSE06 and competing phases, with our own scripts for the search, the relaxations and the size correction", "known_error": "As it's run here, against 33 measured levels of 4d and 5d metals on a site (21 in Si or Ge), this method was 0.18 eV off on average, or 14% of the gap (35% at worst), and mostly too high, where guessing mid-gap is 26% off. Any that it didn't find in the gap (5) count as at its edge. That passed our mark. The tests of the method as it's run here weren't blind: the calculation, and our rules for which values count, were refined after results on those cases had been seen, though nothing was fitted to them. Formation energies were checked only for 8 interstitial 3d metals in Si, and were 0.43 eV (16%) from measured ones on average, and mostly too low.", "formation_energies": "They are VASP's, all raised by 0.33 eV, which is our DFT code's difference from it on single points at a charge of 0, each with its own elements. That is because VASP's PAW files here are lighter. The codes' difference can change with the guest's valence and bonds, so at another charge most of that shift may not apply."}, "values": {"host_band_gap_in_HSE06_eV": 2.85, "stable_charges": [0], "transition_levels": [], "formation_energy_with_fermi_level_at_valence_band_top_eV": {"0": 0.33}, "formation_energy_with_fermi_level_in_mid_gap_eV": 0.33, "growth_for_these_energies": {"favours_the_defect": "most", "chemical_potentials_from_elements_at_0_K_eV": {"Hf": -5.8, "Sn": 0.0}, "in_equilibrium_with": ["solid HfO₂ from the Materials Project"]}}, "bader_charges": {"method": "Bader's partition of r²SCAN's density in our DFT code, on VASP's structures and spins, in units of e. They are usually much smaller than formal charges.", "by_the_cell's_charge": {"0": {"guest": 2.77, "atom_that_it_replaces": 2.63, "nearest_neighbours": [{"element": "O", "count": 6, "mean_charge": -1.33, "in_the_perfect_crystal": -1.31}]}}}, "second_code": {"method": "Our DFT code repeated the stable states in r²SCAN as single points on VASP's structures and spins, with its own PAW files and its own energies of the elements. It then searched each for a lower electronic state, with the spin free and the atoms held. The structures, the band edges, any change in a larger supercell and any hydrogen-like estimate are taken from the first calculation, so those aren't checked. For a localised carrier only the closed shell at its structure was repeated, since its energy is taken from that.", "formation_energy_from_the_elements_in_mid_gap": {"VASP_eV": -5.79, "dft_eV": -5.47, "difference_as_percent": 5.7}, "search_by_charge": {"0": "It found no state more than 0.05 eV lower."}}}, "HSE06": {"method": {"name": "HSE06 supercell at one k-point, with the atoms relaxed from where r²SCAN left them after a search in PBEsol, and corrected for its size, with r²SCAN's changes of energy in a larger supercell of 144 atoms", "program": "Our DFT code, after the semilocal runs in VASP 6.6.1, with our own scripts for the search, the relaxations and the size correction", "known_error": "As it's run here, against 33 measured levels of 4d and 5d metals on a site (21 in Si or Ge), this method was 0.12 eV off on average, or 10% of the gap (32% at worst), and mostly too high, where guessing mid-gap is 26% off. Any that it didn't find in the gap (6) count as at its edge. That passed our mark. The tests of the method as it's run here weren't blind: the calculation, and our rules for which values count, were refined after results on those cases had been seen, though nothing was fitted to them."}, "values": {"host_band_gap_eV": 2.86, "stable_charges": [0], "further_charges_may_be_stable": true, "transition_levels": []}}, "DD-RSH-CAM": {"method": {"name": "DD-RSH-CAM supercell at one k-point, with the atoms relaxed from where r²SCAN left them after a search in PBEsol, and corrected for its size, with r²SCAN's changes of energy in a larger supercell of 144 atoms", "program": "Our DFT code, after the semilocal runs in VASP 6.6.1, with our own scripts for the search, the relaxations and the size correction", "known_error": "As it's run here, against 31 measured levels of 4d and 5d metals on a site (21 in Si or Ge), this method was 0.17 eV off on average, or 13% of the gap (32% at worst), and mostly too high, where guessing mid-gap is 25% off. Any that it didn't find in the gap (6) count as at its edge. That passed our mark. It gave no value for 2 more. The tests of the method as it's run here weren't blind: the calculation, and our rules for which values count, were refined after results on those cases had been seen, though nothing was fitted to them."}, "values": {"host_band_gap_eV": 4.14, "stable_charges": null, "transition_levels": [{"charges": "+2/+1", "above_valence_band_eV": null, "below_conduction_band_eV": null}, {"charges": "+1/0", "above_valence_band_eV": null, "below_conduction_band_eV": null}]}}}, "agreement": "The functionals r²SCAN and HSE06 agree that this defect stays neutral, with no donor or acceptor level. Further charges may be stable in HSE06. The defect has no settled list of charges in DD-RSH-CAM. No level has a value in two of them. Levels that aren't settled in DD-RSH-CAM are left out of this comparison, and may differ more. These results aren't independent: the hybrids start from r²SCAN's structures and spins, or from each other's, and try no other charge, and r²SCAN takes HSE06's band edges.", "formation_energy_from_the_elements_in_mid_gap": {"about": "The guest comes from its element at 0 K, and any atom that it replaces returns to its own, so no compound limits their chemical potentials. The Fermi level is in the middle of HSE06's gap, and each method has its own lowest charge there. The elements have r²SCAN's structures and magnetic orders in each method, but for weak moments and moves worth under 0.05 eV, and any change that r²SCAN found in a larger supercell is added in each. Unless it's noted otherwise, the r²SCAN and rev-vdW-DF2 values are VASP's, shifted by our DFT code's difference from it on single points in r²SCAN. The HSE06 value comes from the same code and supercells as its levels, with no dispersion forces. The rev-vdW-DF2 value comes from single points in VASP on r²SCAN's structures and spins, at each charge within 0.5 eV of the lowest in r²SCAN. HSE06's and rev-vdW-DF2's formation energies haven't been checked against measurements. HSE06's value rests on elemental Hf, and a hybrid is poorly suited to a metal with partly filled d bands. The shift of VASP's values is 0.33 eV upwards.", "r²SCAN": {"program": "VASP, shifted towards our DFT code", "charge": 0, "energy_eV": -5.47}, "HSE06": {"program": "our DFT code", "charge": 0, "energy_eV": -5.57, "by_charge_with_fermi_level_at_valence_band_top_eV": {"0": -5.57}}, "rev-vdW-DF2": {"program": "VASP, shifted towards our DFT code", "charge": 0, "energy_eV": -5.23}, "agreement": {"on_the_sign": "they agree", "spread_eV": 0.34, "spread_as_percent_of_the_mean_size": 6}}, "explaining_quantities": {"about": "These are for the first supercell, and the charges that came out stable, except those whose energy is only an estimate. Each functional relaxes from the last one's structure, and stops once it's predicted to gain under 8 meV more (16 in r²SCAN, after its first step), so distances may be a few hundredths of an Å off its own minimum, or still the last one's. One k-point can split bonds that should be equal, by as much as 6% for a soft centre in a narrow gap, and so a splitting of that size doesn't show a real distortion. A guest's move off its site may be false too. Orbitals are Kohn–Sham ones at the supercell's one k-point, which misses the band edges, and count from that functional's own valence-band top with no correction for the cell's charge, so they aren't transition levels. The nearest atoms needn't all be bonded.", "host_band_edges_on_r²SCAN's_structure_with_the_mean_potentials_aligned": {"r²SCAN": {"valence_band_top_eV": 0.0, "conduction_band_bottom_eV": 1.8}, "HSE06": {"valence_band_top_eV": -0.92, "conduction_band_bottom_eV": 1.93}}, "host_static_permittivity_in_r²SCAN_principal_values": [9.6, 12.0, 12.0], "r²SCAN": {"moments_and_shares": "within VASP's atomic spheres", "nearest_atoms_of_the_replaced_atom_Å": {"O": [2.06, 2.06, 2.07, 2.07, 2.07, 2.07]}, "by_charge": {"+1": {"is_settled": false, "nearest_atoms_Å": {"O": [1.98, 2.05, 2.05, 2.06, 2.07, 2.25]}, "guest_off_its_site_Å": 0.17, "largest_move_of_a_host_atom_Å": 0.1, "percent_of_the_trapped_carrier_on_the_guest": 1}, "0": {"no_atom_moved_in_this_functional": true, "nearest_atoms_Å": {"O": [2.07, 2.07, 2.07, 2.07, 2.07, 2.07]}, "guest_off_its_site_Å": 0.0, "largest_move_of_a_host_atom_Å": 0.01, "the_cell's_moment_μB": 0, "highest_filled_orbital": {"eV": -0.15, "percent_on_the_guest": 0}, "lowest_empty_orbital": {"eV": 2.88, "percent_on_the_guest": 1}}}}, "HSE06": {"moments_and_shares": "Hirshfeld's and Voronoi's, in our DFT code", "nearest_atoms_of_the_replaced_atom_Å": {"O": [2.06, 2.06, 2.06, 2.06, 2.06, 2.06]}, "by_charge": {"0": {"nearest_atoms_Å": {"O": [2.09, 2.09, 2.09, 2.09, 2.09, 2.09]}, "guest_off_its_site_Å": 0.0, "largest_move_of_a_host_atom_Å": 0.03, "the_cell's_moment_μB": 0, "highest_filled_orbital": {"eV": -0.15, "percent_on_the_guest": 0}, "lowest_empty_orbital": {"eV": 3.98, "percent_on_the_guest": 0}}}}, "DD-RSH-CAM": {"moments_and_shares": "Hirshfeld's and Voronoi's, in our DFT code", "nearest_atoms_of_the_replaced_atom_Å": {"O": [2.06, 2.06, 2.06, 2.06, 2.07, 2.07]}, "by_charge": {"+2": {"is_settled": false, "nearest_atoms_Å": {"O": [1.96, 1.97, 2.07, 2.08, 2.11, 2.21]}, "guest_off_its_site_Å": 0.34, "largest_move_of_a_host_atom_Å": 1.09, "the_cell's_moment_μB": 0, "highest_filled_orbital": {"eV": -0.19, "percent_on_the_guest": 0}, "lowest_empty_orbital": {"eV": 5.12, "percent_on_the_guest": 0}}, "+1": {"is_settled": false, "nearest_atoms_Å": {"O": [1.98, 2.07, 2.07, 2.08, 2.09, 2.29]}, "guest_off_its_site_Å": 0.19, "largest_move_of_a_host_atom_Å": 0.17, "the_cell's_moment_μB": 1, "moment_on_the_guest_μB": 0.01, "highest_filled_orbital": {"eV": -0.18, "percent_on_the_guest": 0}, "lowest_empty_orbital": {"eV": 3.56, "percent_on_the_guest": 2}}, "0": {"is_settled": false, "nearest_atoms_Å": {"O": [2.09, 2.09, 2.09, 2.09, 2.09, 2.09]}, "guest_off_its_site_Å": 0.0, "largest_move_of_a_host_atom_Å": 0.03, "the_cell's_moment_μB": 0, "highest_filled_orbital": {"eV": -0.14, "percent_on_the_guest": 0}, "lowest_empty_orbital": {"eV": 5.33, "percent_on_the_guest": 0}}}}}, "structure": {"host": {"relaxed_in": "r²SCAN", "relaxed_by": "our DFT code", "cell": {"a": 4.759, "c": 3.201}, "sites": [["Sn", "2a", 0, 0, 0], ["O", "4f", 0.3059, 0.3059, 0]], "starting_structure": "a measured one from the Crystallography Open Database"}, "defect_in_r²SCAN": {"supercell_vectors_Å": [[9.519, 0.0, 0.0], [0.0, 9.519, 0.0], [0.0, 0.0, 9.603]], "the_16_nearest_atoms_from_the_guest_by_charge_Å": {"+1, not settled": [["O", 0.86, -0.86, -1.57], ["O", 1.34, 1.56, 0.11], ["O", -1.56, -1.34, 0.11], ["O", 0.82, -0.82, 1.7], ["O", -1.01, 1.01, -1.5], ["O", -1.04, 1.04, 1.7], ["Sn", -0.11, 0.11, -3.13], ["Sn", -0.04, 0.04, 3.33], ["O", 1.35, -3.18, 0.08], ["O", 3.18, -1.35, 0.08], ["Sn", 2.32, -2.31, -1.53], ["Sn", 2.29, -2.29, 1.69], ["Sn", 2.28, 2.49, -1.51], ["Sn", -2.49, -2.28, -1.51], ["O", -1.54, 3.38, 0.11], ["O", -3.38, 1.54, 0.11]], "0": [["O", 1.46, 1.46, 0.0], ["O", -0.93, 0.92, 1.6], ["O", -1.46, -1.46, 0.0], ["O", 0.93, -0.93, 1.6], ["O", 0.93, -0.93, -1.6], ["O", -0.93, 0.92, -1.6], ["Sn", 0.0, 0.0, 3.2], ["Sn", 0.0, 0.0, -3.2], ["O", -1.45, 3.3, 0.0], ["O", -3.3, 1.46, 0.0], ["O", 1.46, -3.3, 0.0], ["O", 3.3, -1.46, 0.0], ["Sn", -2.38, 2.38, 1.6], ["Sn", 2.38, -2.38, -1.6], ["Sn", -2.38, 2.38, -1.61], ["Sn", 2.38, -2.38, 1.6]]}}}, "notes": {"on all the methods": ["Charges from +2 to −2 were calculated, in a supercell of 72 atoms whose images lie 9.5 Å apart. There, at one mean-value k-point, away from Γ, VASP relaxed 24 defect structures with PBEsol, and then, with r²SCAN, the best at each charge that the defect held. A relaxation stops, often at its first step in the second functional, once it is predicted to gain under 4 meV more in the first or 8 meV in the second (16 after its first step), and that gain is counted. One that runs out of steps may have up to 50 meV left. The size correction (after Kumagai and Oba) uses a static permittivity of 9.6 to 12.0 by axis. Of the structures in PBEsol, 4 began from random distortions, at a charge of 0. Where PBEsol left other forms near the best there, the lowest few were relaxed in r²SCAN too. Last, one in PBEsol began from the best structure of a nearby charge. That stage found no clearly lower state that is counted.", "An electron that might trap itself beside it wasn't sought.", "Only the nearest neighbours are listed, so longer bonds may be left out.", "Every value leaves out spin–orbit coupling, which in r²SCAN hardly changes the host's gap. It is strong in the 5d shell of Hf, so any level or spin that involves that shell is less sure.", "The host was relaxed with its symmetry kept. On a coarser k-mesh that both codes took, VASP's gap with the supercell's PAW files differs from our DFT code's in HSE06 by −0.016 eV (−0.5%), and in DD-RSH-CAM by −0.038 eV (−0.9%).", "DD-RSH-CAM's share of exact exchange comes from the electronic permittivity in r²SCAN, and wasn't made self-consistent. Fitted to the screening in the random-phase approximation on r²SCAN's bands, its inverse range is 1.46 Å⁻¹.", "The search can still miss a lower structure. In 91 settled defects of a random sample, twelve further random starting structures at each charge that they held lowered the least energy at some Fermi level by over 0.1 eV in 11, in r²SCAN's first supercell. The median of those falls was 0.4 eV (17% of the gap), and the largest 1.9 eV. Counting unstable charges too, 27 of 424 states fell by over 0.1 eV. This record's values include no such further random structures.", "To scale any error here, 0.1 eV is 3.5% of this crystal's gap in HSE06. The tests and other runs of ours that the methods' notes cite mostly used earlier builds of the programs."], "on r²SCAN": ["Aligned by the mean electrostatic potential, HSE06's valence-band top lies 0.92 eV below r²SCAN's, and its conduction-band bottom 0.13 eV above r²SCAN's, whose gap is 1.80 eV with the supercell's settings. Unless it is said below, a deep level stays put while those edges move, so its depth changes by that edge's shift.", "With r²SCAN, VASP also relaxed the states that are stable or nearly so in a larger supercell, of 144 atoms whose images lie 13.5 Å apart, and corrected them likewise. That changed their energies by +0.01 eV at +1 with the hole trapped and 0.00 eV at 0. The results include those changes, while the structures and the relaxation that follows a capture are the first cell's. Any other charge takes the change of the nearest one that was repeated without a trapped carrier. Counting from the valence-band top, the first cell alone gave (+1/0) at 0.25 eV. Not all of that is settled.", "At a charge of 0, it has 6 O at 2.07 Å, where Sn had 6 O at 2.06 Å. At a charge of +1 the defect has the localised hole. 74% of its orbital is on one O. The O's 2 bonds to Sn, of 2.06 Å, lengthen by 0.09 Å, and its bond to Hf, of 2.07 Å, lengthens by 0.18 Å.", "At a charge of +2 it or the atoms near it can rearrange, but the best such structure that was found misses being stable by 0.63 eV where it comes nearest: it has 6 O at 1.95 to 2.22 Å, where Sn had 6 O at 2.06 Å, and lies 0.4 Å off the site, and one O atom has moved 1.0 Å off its site, and two O have formed a bond of 1.51 Å.", "The following capture's numbers are only for information, and aren't settled, since the energy of one of its two charges isn't. At a charge of +1 the defect can capture an electron from the conduction-band bottom, which frees 2.62 eV. The atoms then move, by 2.9 amu^½ Å in mass-weighted distance, and give 1.01 eV to phonons, so the emission peaks at 1.61 eV. Of that relaxation, 0.30 eV is the correction for the cell's size, mostly for the ions' polarisation beyond it. The motion and its forces are only those within the cell. By the forces that set off that motion, the phonons' mean energy is 49 meV, and so the Huang–Rhys factor is 21. That makes the band 0.52 eV wide at half its height in the cold, and 0.61 eV at 300 K. The two states' parabolas cross 0.64 eV up, which is the classical barrier to capture without light. Any error in HSE06's gap passes into these energies.", "Where Hf has a partly filled d or f shell, its levels are less sure, since r²SCAN misplaces such a shell.", "A hole traps itself beside it by 0.23 eV, and in the perfect crystal by 0.19 eV, so the defect hardly binds it, and the energy and levels at a charge of +1 aren't counted.", "These numbers aren't settled, and are only for information. With the Fermi level at the valence-band top, the formation energy came out at 0.72 eV at a charge of +2 and 0.10 eV at +1. A localised carrier's energy is from an orbital of the distorted cell without it, and moves with its band edge from r²SCAN to HSE06. Counted from the valence-band top, the runs put the level (+1/0) at 0.23 eV.", "O₂ is taken as no richer than at 1000 K and 1 bar, and all else is at 0 K.", "HSE06 often makes so wide a gap too narrow, by a few tenths of an eV or, in the widest, by over 2 eV, so levels may lie further from one edge or both than is given, and one just inside the true gap may be missed. The edges' error also passes into the formation energies of charged states, and of those with a shallow or localised carrier.", "The chemical potentials rest on energies at 0 K in r²SCAN, by our DFT code, of the elements, the host and any competing phases, each relaxed within its symmetry and searched for lower magnetic states in small cells. Those phases were picked from lists of known and predicted crystals by earlier calculations and learned potentials' estimates, so one may have been missed. Unmeasured cells that seem to be only the host with a little of the guest weren't counted.", "The formation energy depends only on the difference between the two chemical potentials, and other pairs may give the same."], "on HSE06": ["Our DFT code then relaxed the perfect cell and three of the defect's structures in HSE06, on the same lattice. The perfect cell's atoms hardly moved. The valence-band top and the gap of 2.86 eV are HSE06's by our DFT code for the crystal's own cell, whose atoms were relaxed likewise, but on a k-mesh and with its symmetry kept. That widened the gap by 0.01 eV.", "The study in r²SCAN has these doubts. A hole traps itself beside it by 0.23 eV, and in the perfect crystal by 0.19 eV, so the defect hardly binds it, and the energy and levels at a charge of +1 aren't counted. The hybrid started only from its structures, so a level beside a charge of +1 isn't settled here either.", "At each structure's end our DFT code searched for a lower electronic state, with the net spin free. The atoms were held in that search, so it can miss a state that is lower only once they have moved. For the states that count it found none more than 0.03 eV lower.", "With r²SCAN, VASP also relaxed the states that are stable or nearly so in a larger supercell, of 144 atoms whose images lie 13.5 Å apart, and corrected them likewise. That changed their energies by +0.01 eV at +1 and 0.00 eV at 0. HSE06 wasn't run in that cell, and its energies at those charges are given the same changes. Any other charge takes the change of the nearest one that was repeated without a trapped carrier. Where its own hole is spread and not trapped, that state takes the change of the one without it.", "The defect is neutral at every Fermi level, with no level found in the gap. No positive state was found to be stable in the gap (though the crossing (+1/0) lies only 0.04 eV inside the valence band). No negative state was found to be stable in the gap.", "Counting from the valence-band top, the study from r²SCAN's energies, in HSE06's gap of 2.85 eV on r²SCAN's structure, has (+1/0) at 0.23 eV. That study's energy at a charge of +1 isn't plain r²SCAN's, whose self-interaction tends to spread a carrier. The trapped hole's energy is taken from its orbital, as calculated in the same structure without that carrier. Not all of that study's levels are settled.", "At a charge of 0, it has 6 O at 2.09 Å, where Sn had 6 O at 2.06 Å.", "At a charge of +2 it can rearrange, but the best such structure that was found misses being stable by 0.25 eV where it comes nearest: it has 6 O at 1.96 to 2.23 Å, where Sn had 6 O at 2.06 Å, and lies 0.4 Å off the site, and one O atom has moved 1.1 Å off its site, and two O have formed a bond of 1.48 Å.", "The defect's own relaxation in HSE06 gained 0.05 eV at +2, 0.03 eV at +1 and 0.02 eV at 0.", "Where Hf has a partly filled d or f shell, its levels are less sure, since its starting structures and spins come from semilocal functionals, and a hybrid too can misplace such a shell.", "HSE06 often makes so wide a gap too narrow, by a few tenths of an eV or, in the widest, by over 2 eV, so levels may lie further from one edge or both than is given, and one just inside the true gap may be missed."], "on DD-RSH-CAM": ["Our DFT code then relaxed the perfect cell and three of the defect's structures in DD-RSH-CAM, on the same lattice. The perfect cell's atoms moved by up to 0.01 Å, which gained 0.02 eV, and the defect's structures were given the same moves beforehand. The valence-band top and the gap of 4.14 eV are DD-RSH-CAM's by our DFT code for the crystal's own cell, whose atoms were relaxed likewise, but on a k-mesh and with its symmetry kept. That widened the gap by 0.02 eV. DD-RSH-CAM's share of exact exchange falls from 100% at short range to 24% at long range, which is the inverse of the crystal's electronic permittivity, and is half way between at 0.3 Å.", "The study in r²SCAN has these doubts. A hole traps itself beside it by 0.23 eV, and in the perfect crystal by 0.19 eV, so the defect hardly binds it, and the energy and levels at a charge of +1 aren't counted. The hybrid started only from its structures, so a level beside a charge of +1 isn't settled here either.", "At each structure's end our DFT code searched for a lower electronic state, with the net spin free. The atoms were held in that search, so it can miss a state that is lower only once they have moved. For the states that count it found none more than 0.03 eV lower.", "With r²SCAN, VASP also relaxed the states that are stable or nearly so in a larger supercell, of 144 atoms whose images lie 13.5 Å apart, and corrected them likewise. That changed their energies by +0.01 eV at +1 and 0.00 eV at 0. DD-RSH-CAM wasn't run in that cell, and its energies at those charges are given the same changes. Any other charge takes the change of the nearest one that was repeated without a trapped carrier. Where its own hole is spread and not trapped, that state takes the change of the one without it.", "As the Fermi level rises through the gap, the defect's charge seems to go from +2 to +1, then 0. (+2/+1) isn't settled, and came out 0.56 eV above the valence-band top and 3.58 eV below the conduction-band bottom. (+1/0) isn't settled, and came out 1.18 eV above the valence-band top and 2.96 eV below the conduction-band bottom. No negative state was found to be stable in the gap.", "Counting from the valence-band top, the study from r²SCAN's energies, in HSE06's gap of 2.9 eV, has (+1/0) at 0.23 eV. That puts (+1/0) 2.62 eV below HSE06's conduction-band bottom. That study's energy at a charge of +1 isn't plain r²SCAN's, whose self-interaction tends to spread a carrier. The trapped hole's energy is taken from its orbital, as calculated in the same structure without that carrier. Not all of that study's levels are settled.", "At a charge of 0, it has 6 O at 2.09 Å, where Sn had 6 O at 2.06 Å. At a charge of +1, with one unpaired electron and 88% of the atoms' spin on one O, it has 6 O at 1.98 to 2.29 Å, where Sn had 6 O at 2.06 Å. At a charge of +2, it has 6 O at 1.96 to 2.21 Å, where Sn had 6 O at 2.06 Å, and lies 0.3 Å off the site, and one O atom has moved 1.1 Å off its site, and two O have formed a bond of 1.46 Å.", "The defect's own relaxation in DD-RSH-CAM gained 0.12 eV at +2, 0.07 eV at +1 and 0.04 eV at 0.", "The following capture's numbers are only for information, and aren't settled, since its level isn't. At a charge of +1 the defect can capture an electron from the conduction-band bottom, which frees 2.96 eV. The atoms then move, by 3.6 amu^½ Å in mass-weighted distance, and give 1.42 eV to phonons, so the emission peaks at 1.54 eV. Of that relaxation, 0.30 eV is the correction for the cell's size, mostly for the ions' polarisation beyond it. The motion and its forces are only those within the cell. By the forces that set off that motion, the phonons' mean energy is 47 meV, and so the Huang–Rhys factor is 30. That makes the band 0.61 eV wide at half its height in the cold, and 0.72 eV at 300 K. The two states' parabolas cross 0.42 eV up, which is the classical barrier to capture without light. Any error in DD-RSH-CAM's gap passes into these energies.", "Where Hf has a partly filled d or f shell, its levels are less sure, since its starting structures and spins come from semilocal functionals, and a hybrid too can misplace such a shell.", "In our tests on oxides of Zn, Cd or main-group metals, DD-RSH-CAM's gap was usually wider than the measured one, in nine of them by 0.7 eV on average. So this gap may be too wide, and levels may lie nearer one edge or both than is given.", "The search can miss holes that are trapped on separate anions, and the hybrid was given a further start for them only where its notes say so, on one choice of atoms. So a state with several holes may lie lower than any here, by some tenths of an eV or more, which would move or add levels on the valence band's side.", "At a charge of +2, some of the holes are in a bond between the host's own O atoms. In DD-RSH-CAM the lowest such bond that we found in the perfect crystal, calculated likewise, has its own level (+2/0) 0.72 eV above the valence-band top.", "This Hf has no valence electron left to give once the defect's charge is 0, so at +2 the further holes are on the host's atoms."]}, "run_times": ["HSE06 single point, with a search for lower states, in our DFT code (72 atoms): 282 s on 8 vCPUs (AMD EPYC).", "HSE06 relaxation, with a search for lower states, in our DFT code (72 atoms): 135 s on 8 vCPUs (AMD EPYC).", "HSE06 band edges of the host in our DFT code (6 atoms): 7 s on 16 vCPUs (AMD EPYC).", "HSE06 relaxation of the host's own cell in our DFT code (6 atoms): 16 s on 8 vCPUs (AMD EPYC).", "HSE06 band edges of the host in our DFT code (6 atoms): 15 s on 8 vCPUs (AMD EPYC).", "HSE06 relaxation, with a search for lower states, in our DFT code, 3 runs (72 atoms): 20 to 26 s each on one H200.", "DD-RSH-CAM single point, with a search for lower states, in our DFT code, 2 runs (72 atoms): 209 to 334 s each on 8 vCPUs (AMD EPYC).", "DD-RSH-CAM relaxation, with a search for lower states, in our DFT code (72 atoms): 217 s on 8 vCPUs (AMD EPYC).", "DD-RSH-CAM band edges of the host in our DFT code (6 atoms): 11 s on 16 vCPUs (AMD EPYC).", "DD-RSH-CAM relaxation of the host's own cell in our DFT code (6 atoms): 16 s on 8 vCPUs (AMD EPYC).", "DD-RSH-CAM band edges of the host in our DFT code (6 atoms): 15 s on 8 vCPUs (AMD EPYC).", "DD-RSH-CAM relaxation, with a search for lower states, in our DFT code, 3 runs (72 atoms): 24 to 36 s each on one H200.", "HSE06 single point of a reference in our DFT code, 2 runs (2 atoms): 22 to 61 s each on 8 vCPUs (AMD EPYC).", "r²SCAN single point, with a search for lower states, in our DFT code, 3 runs (72 atoms): 32 to 41 s each on 8 vCPUs (AMD EPYC).", "r²SCAN single point of a reference in our DFT code, 2 runs (2 atoms): 3 to 7 s each on 8 vCPUs (AMD EPYC)."]}